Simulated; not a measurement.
{"formula": "Pt(HF2)F4", "space_group": "C2/m", "property": "electric field gradients and quadrupole couplings", "method": {"name": "r²SCAN+rVV10", "program": "dft", "known_error": "In our tests on 74 crystals, none a known magnet or with a U, 83 quadrupole couplings lay typically 10% from the measured ones, but small ones can be far off, and in four salts with nearly degenerate d orbitals Fe's Mössbauer splittings were mostly 1.6 to 3 times too large."}, "notes": ["The gradients are for atoms at rest. Vzz is the tensor's principal value of largest size. A coupling is the size of eQVzz/h, for the isotope's tabulated quadrupole moment Q (Stone, IAEA, INDC(NDS)-0833, 2021). A site's number counts its element's sites in the structure's order.", "Spin–orbit coupling is left out, which can move the gradients at and beside Pt. In our tests it moved some heavy elements' by next to nothing, and Bi's in Bi₂Se₃ by over half.", "The gradients are those of the magnetic state, whose order, uneven filling of the orbitals or slight distortion can give a site a gradient or an asymmetry that the structure's symmetry forbids. Where it makes a site's atoms differ, the largest is given. An NQR line leaves out the hyperfine field of that order, which would split it.", "Our tests had no ²H.", "The remaining notes are on the crystal's structure and ground state.", "Without a U, the gap in r²SCAN+rVV10 of a compound with moments on an open d shell can be several times too narrow.", "With spin–orbit coupling a gap in r²SCAN+rVV10 is usually too narrow, so it needn't be nearer the real one than the gap without.", "The magnetic orders were compared without spin–orbit coupling, which is strong on Pt, and can change which is lowest.", "r²SCAN+rVV10 can choose the wrong magnetic order, or give one to a crystal that really has none."], "caution": "Some of these results are doubtful; see the notes after them.", "structure": {"cell": {"a": 4.976, "b": 8.273, "c": 5.249, "beta": 117.4}, "sites": [["Pt", "2a", 0, 0, 0], ["H", "2c", 0, 0, 0.5], ["F", "4i", 0.1777, 0, 0.7364], ["F", "8j", 0.229, 0.3412, 0.7686]], "relaxed_in": "r²SCAN+rVV10", "starting_structure": "a calculated one from the Alexandria database"}, "values": {"sites": {"Pt": {"Vzz_1e21_V_per_m2": null}, "H": {"Vzz_1e21_V_per_m2": 0.9, "asymmetry": 0.44, "Vzz_axis": "towards a neighbouring F", "isotope": "2H", "quadrupole_coupling_size_MHz": 0.062, "highest_NQR_line_MHz": 0.053}, "F1": {"Vzz_1e21_V_per_m2": 19.6, "asymmetry": 0.83}, "F2": {"Vzz_1e21_V_per_m2": 21.7, "asymmetry": 0.51}}}, "ground_state": {"method": "r²SCAN+rVV10", "program": "dft", "energy_above_hull_meV_per_atom": 4, "magnetic_order": "antiferromagnetic"}, "notes_on_the_results": {"notes": ["In 10²¹ V/m², Vzz comes out as −2.89 (asymmetry 0.64) at Pt. That isn't given as a value, since it's what is left of large parts that cancel, on which our codes have disagreed.", "Where the asymmetry is near 1, Vzz's sign and axis say little."]}, "run_times": {"this_property": ["r²SCAN+rVV10 single point with electric field gradients (16 atoms, 256 k-points, spin-polarised): 19 s on 16 vCPUs (Intel Xeon)."]}}